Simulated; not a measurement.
{"formula": "Sr2Sn(Se4)(OH)6·6H2O", "space_group": "P-1", "property": "refractive index and optical absorption", "method": {"name": "r²SCAN+rVV10 by independent particles, moved to HSE06's gap, without excitons, local fields, phonons or spin–orbit coupling", "program": "dft", "known_error": "In our tests on 54 crystals with direct gaps over 1.2 eV, it missed the refractive index measured below the gap by 3% on average, while Abbe numbers were about a quarter too high, and absorption near the edge was often only half the measured."}, "notes": ["Local fields would lower the index and the absorption most for light polarised perpendicular to its layers. In our tests on four layered semiconductors, that index less the one within the layers was 0.2 to 0.6 too high, so a large birefringence may be half the real one, and a small one many times too small or of the wrong sign.", "The onsets share the error of HSE06's gap. In our tests on 150 semiconductors to which it gave 1 to 4 eV, HSE06 missed the measured gap by 0.3 eV on average, and was up to about 1 eV too narrow in ionic ones.", "Coordinates of k are in the reciprocal axes of the conventional cell."], "caution": "Some of these results are doubtful; see the notes after them.", "values": {"refractive_index_at_long_wavelengths": 1.93, "electronic_permittivity": 3.71, "refractive_index_at_589_nm": 2.02, "refractive_index_at_589_nm_by_polarisation": {"perpendicular to the ab plane": 1.77, "at 30° from a": 1.93, "at 50° from b": 2.33}, "birefringence_at_long_wavelengths": 0.389, "birefringence_at_589_nm": 0.564, "abbe_number": null, "onset_of_direct_absorption_at_1_per_μm_eV": 2.51, "onset_above_band_gap_eV": 1.04, "onset_of_direct_absorption_at_10_per_μm_eV": 3.36, "direct_absorption_at_589_nm_per_μm": 0.64, "efficiency_of_an_ideal_solar_cell_0.5_μm_thick_by_direct_absorption_percent": 14.5}, "structure": {"cell": {"a": 5.903, "b": 8.368, "c": 9.376, "alpha": 96.87, "beta": 104.98, "gamma": 110.17}, "sites": [["Sr", "2i", 0.3358, 0.7035, 0.9626], ["Sn", "1a", 0, 0, 0], ["O", "2i", 0.1266, 0.8437, 0.1278], ["O", "2i", 0.1446, 0.6363, 0.665], ["O", "2i", 0.1592, 0.4954, 0.1374], ["O", "2i", 0.2583, 0.9888, 0.8928], ["O", "2i", 0.2895, 0.2256, 0.142], ["O", "2i", 0.3052, 0.3822, 0.8575], ["H", "2i", 0.0126, 0.3559, 0.3925], ["H", "2i", 0.1337, 0.2997, 0.8531], ["H", "2i", 0.2176, 0.9053, 0.2329], ["H", "2i", 0.2049, 0.9813, 0.7845], ["H", "2i", 0.2235, 0.3997, 0.1384], ["H", "2i", 0.2377, 0.5644, 0.2417], ["H", "2i", 0.2529, 0.6586, 0.6009], ["H", "2i", 0.3159, 0.2311, 0.2501], ["H", "2i", 0.3081, 0.3681, 0.7531], ["Se", "2i", 0.215, 0.0087, 0.5155], ["Se", "2i", 0.4105, 0.3062, 0.5212]], "relaxed_in": "r²SCAN+rVV10", "starting_structure": "a calculated one from the Materials Project"}, "ground_state": {"method": "r²SCAN+rVV10", "program": "dft", "energy_above_hull_meV_per_atom": 0, "magnetic_order": "none"}, "notes_on_the_results": {"notes": ["Every transition is moved up by 0.66 eV, which makes the least direct gap 1.57 eV, as in HSE06. The band gap in HSE06 is 1.47 eV, and without phonons nothing is absorbed between the two.", "The transition across r²SCAN+rVV10's least direct gap, at the zone-boundary point k = (0.5, −0.5, 0), is weak: its Kane energy 2|p|²/m is 0.07 eV, as a mean over polarisations. The first transition at that point whose mean Kane energy is 1 eV or more lies 0.98 eV higher.", "Direct absorption that is under 1 per μm, but can still matter in a thick piece, begins at the least direct gap of 1.57 eV.", "Some polarisation reaches 1 per μm at 1.58 eV, but from 2.18 to 2.48 eV none does, and only at 4.43 eV do they all. The first polarisation lies at 19° from a and the last nearly perpendicular to the ab plane, 82° apart. In between, the strongest absorption falls back to 0.25 per μm, at 2.37 eV.", "Up to 9 eV, the mean ε₂, smoothed, has 6 peaks, of which the lowest in energy and the most prominent are 0.85 at 2.7 eV, 1.7 at 4.4 eV, 3.2 at 5.1 eV and 3.9 at 8.5 eV.", "Light of 589 nm lies above the direct gap, so the index there is the real part of a complex one, which we haven't tested and which can change fast with the wavelength. The mean index rises by 0.2725 from 656 to 486 nm, for an Abbe number of 3.8, which doesn't count, since the crystal absorbs at or near those wavelengths.", "Sunlight (AM1.5G) offers 30.0 mA/cm² above the band gap of 1.47 eV, of which a film 500 nm thick on a mirror, with no reflection at its front, absorbs 13.6 by direct transitions. With only the radiative loss of a perfect absorber with that gap, a film's efficiency would be 14.5%.", "A weaker band lies below the main absorption, and the onset at 1 per μm may be either's.", "The remaining notes are on the crystal's structure and ground state.", "At its size, the gap in r²SCAN+rVV10 is typically 20 to 40% too narrow, by our tests, and can be under half the real one."]}, "run_times": {"this_property": ["HSE06 single point with band energies (37 atoms, 48 k-points, bands at 4 k-points): 64 s on 32 vCPUs (AMD EPYC).", "r²SCAN+rVV10 single point with independent-particle optics, 2 runs (37 atoms, 90 k-points): 32 s (1 k-point for the optics, 56 empty bands) and 9.5 min (106 empty bands) on 16 vCPUs (AMD EPYC).", "Together these used 3.2 vCPU-hours."]}}